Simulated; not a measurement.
{"material": "amorphous SiO₂/largely crystalline HfO₂ with an oxide layer of 75% Dy and 25% Tl", "family": "dipole layers between amorphous silica and largely crystalline hafnia", "design": {"dopant": "Tl", "codopant": "Dy", "share": 75}, "added_cations_1e14_per_cm2": {"Dy": 5.44, "Tl": 1.81}, "method": "Learned potentials made this structure. NEP89 quenched the two films, and PET-MAD relaxed them, and then, with every mass set to 25 u, melted the middle of the stack at 5000 K, held it at 3200 K for 4.5 ps, cooled it to 1400 K in 9 ps and then to 100 K, and relaxed it. r²SCAN in our DFT code at 500 eV (PAW, Γ point, dipole correction) then relaxed it for up to 12 steps, towards 0.12 eV/Å. Atoms tagged 0 stayed where the potentials put them, and those tagged 2 moved as one body. The undoped stacks' and crystalline oxides' values were calculated beforehand in our DFT code, with the same PAW files. A threshold shift is the vacuum step of a blank, which is the same stack with a layer of HfO₂, less this stack's. The learned potential is poor for open 4f shells, so it melted Y in place of Dy, and only the DFT relaxation tells the two apart. There Dy is trivalent, with its 4f electrons held in the core, so their levels are left out of the gap.", "check_against_measurements": "This method missed its check: for six elements, differences between mean shifts were 0.32 V off, where 0.25 was allowed and predicting no change gives 0.44. That supports a large change's direction, and not its size. The other quantities are unchecked. Measured with Dy alone, in other stacks: about −0.25 V from a 1 nm cap, of which an unknown share reached the interface (Van Elshocht et al., Journal of Vacuum Science and Technology B 27, 209, 2009). No measured shift was compared for Tl.", "limits": "There is no silicon channel, gate metal or fixed charge, and the layer was put at the interface by hand. The potentials have no explicit long-range electrostatics. PET-MAD's energies favour large dipoles more than r²SCAN's do, so it probably exaggerates differences between layers. The slab's free faces can set its gap. The melt's height is fixed by an assumed volume for each oxide, which the added thickness mostly repeats.", "note": "This is one small glass. Its step scatters from glass to glass by 0.6 to 1.2 V, depending on the layer, so only the mean of many is a prediction. A state's shares are as our DFT code divides it among the atoms, and another division would give other shares.", "caution": "Some of these results are doubtful; see the notes after them.", "zero_of_the_shifts": "The blank only adds HfO₂ to HfO₂, which should shift nothing, yet its vacuum step lies 0.26 ± 0.05 V from that of the stack with no layer, for an unknown cause. So the zero of these shifts is unsure by about that much, and those from the blank were mostly more negative than the measured ones.", "threshold_shift_of_all_cells_V": {"mean": -0.504, "standard_error": 0.078, "cells": 124, "mean_from_the_stack_with_no_layer": -0.222}, "r2SCAN": {"vacuum_step_hafnia_less_silica_eV": -2.368, "slab_gap_eV": 2.733, "highest_filled_state_shares": {"O": 0.83, "Si": 0.03, "Hf": 0.0, "Dy": 0.0, "Tl": 0.14}, "lowest_empty_state_shares": {"O": 0.39, "Si": 0.0, "Hf": 0.61, "Dy": 0.0, "Tl": 0.0}, "threshold_shift_V": 0.797, "largest_force_left_eV_per_angstrom": 0.118, "dopants": {"Dy": {"effective_coordination_number": 4.72, "oxygen_bond_angstrom": 2.214, "share_of_its_oxygens_on_Si": 0.4, "share_of_its_oxygens_on_Hf": 0.6}, "Tl": {"effective_coordination_number": 3.39, "oxygen_bond_angstrom": 2.563, "share_of_its_oxygens_on_Si": 0.38, "share_of_its_oxygens_on_Hf": 0.62}}, "Si_O_Si_bridges": 43, "oxygens_on_one_Si": 10, "O_O_bonds": 0}, "structure_from_the_learned_potentials": {"cell_angstrom": [10.5, 10.5, 29.0], "elements": "O Si Si O O Si Si O O Si O O O O O O Si Si O O O O O Si O O O O O Si O O Si Si Si O O O O O Si O Si O O Si O Si O O O O O O Si Si Si O Si O Si O O O O O Si Si Si O O O O O O O Hf O O Hf Hf O Hf O Hf O O Hf O O O Hf O O Hf O Hf O O Hf O O O O Hf O O O Hf Hf O O O Hf O Hf O Hf O O O Hf O Hf O Hf O O O Hf O O Hf O O Hf O Hf O O O Hf O O Dy O O O Dy O Dy O Dy Tl Tl O Dy Dy O O O O", "tags": "011101101001001000001100111100000101100011010011010001100011010011011000122121121211212112122221111211222212211222212111211221121211122122112122111111111111111111", "positions_angstrom": [[3.617, 1.126, 7.272], [9.751, 1.813, 11.744], [6.26, 1.296, 10.671], [7.547, 0.72, 9.862], [2.63, 7.328, 5.445], [7.338, 7.072, 11.911], [3.405, 0.885, 10.972], [6.095, 4.151, 5.682], [6.614, 7.019, 13.361], [1.507, 3.139, 6.068], [9.418, 0.23, 5.899], [1.944, 8.11, 9.95], [2.141, 4.634, 5.829], [0.182, 6.115, 5.891], [6.057, 2.81, 10.065], [10.441, 2.784, 5.735], [6.279, 2.517, 5.872], [1.749, 6.162, 6.221], [7.219, 9.412, 6.75], [8.988, 1.961, 7.822], [4.883, 0.464, 10.39], [0.503, 2.358, 12.668], [2.459, 2.173, 5.171], [8.832, 9.543, 6.851], [8.355, 5.797, 11.767], [4.34, 8.289, 10.98], [9.325, 0.393, 12.369], [2.307, 7.68, 12.627], [9.32, 8.074, 6.455], [2.61, 7.685, 8.541], [4.846, 8.746, 6.212], [6.202, 2.205, 7.471], [6.778, 5.261, 6.672], [6.16, 0.543, 13.774], [9.443, 6.507, 6.827], [10.022, 1.464, 10.172], [6.423, 1.238, 12.294], [1.699, 2.822, 7.663], [9.465, 6.393, 8.458], [7.808, 2.2, 5.42], [0.646, 3.62, 13.707], [6.289, 6.755, 10.699], [3.26, 8.761, 5.988], [2.098, 4.275, 13.709], [5.09, 1.649, 5.156], [9.194, 1.832, 6.197], [2.668, 1.557, 9.691], [2.774, 8.456, 11.311], [9.324, 9.931, 8.35], [8.061, 8.543, 11.937], [3.969, 6.852, 8.854], [2.619, 8.9, 7.466], [6.53, 4.688, 8.172], [2.541, 10.076, 11.588], [8.576, 4.463, 12.67], [3.077, 2.262, 8.299], [6.088, 8.315, 7.118], [6.265, 6.781, 6.628], [8.711, 9.552, 13.087], [3.496, 1.897, 12.171], [3.602, 1.123, 5.641], [7.499, 4.288, 13.822], [8.343, 5.433, 6.328], [1.749, 6.509, 7.828], [4.966, 9.993, 13.985], [7.546, 10.186, 14.086], [5.746, 3.326, 8.549], [8.968, 0.877, 9.058], [5.161, 7.505, 9.828], [5.972, 8.356, 8.751], [3.092, 10.142, 5.138], [4.138, 3.494, 8.399], [4.915, 6.748, 15.686], [0.235, 7.888, 21.838], [0.284, 9.639, 23.793], [1.461, 9.709, 20.24], [1.65, 9.638, 22.318], [7.948, 5.904, 16.198], [5.782, 1.757, 14.843], [6.899, 2.631, 22.337], [10.451, 8.141, 19.733], [5.488, 0.886, 21.848], [8.086, 2.667, 18.599], [1.116, 4.421, 17.97], [9.49, 4.382, 23.429], [3.049, 2.53, 16.003], [8.343, 9.635, 23.858], [0.185, 4.203, 19.726], [1.649, 0.748, 18.172], [8.01, 4.381, 22.05], [9.054, 4.479, 18.32], [6.899, 6.132, 22.336], [3.086, 9.636, 23.853], [8.344, 6.135, 23.858], [1.65, 2.637, 22.316], [4.198, 9.778, 19.953], [5.438, 8.027, 19.661], [4.716, 4.817, 14.077], [9.806, 1.785, 17.753], [6.902, 9.633, 22.332], [1.18, 6.113, 20.05], [1.657, 6.112, 16.211], [5.529, 2.631, 23.809], [5.483, 4.38, 21.85], [1.649, 6.138, 22.318], [2.765, 7.888, 22.034], [6.391, 6.095, 20.053], [8.013, 7.883, 22.045], [9.489, 7.884, 23.428], [5.215, 4.139, 19.698], [3.775, 7.745, 18.433], [5.484, 7.877, 21.85], [8.343, 2.631, 23.862], [9.491, 0.884, 23.427], [5.53, 6.129, 23.809], [2.287, 6.217, 18.171], [0.233, 4.386, 21.837], [5.611, 0.776, 19.759], [6.48, 7.821, 17.977], [9.514, 9.861, 19.416], [0.286, 2.637, 23.794], [2.752, 9.572, 18.575], [6.728, 2.576, 20.258], [4.232, 4.385, 23.431], [5.528, 9.633, 23.799], [1.186, 1.906, 16.544], [9.115, 6.987, 18.88], [2.767, 0.885, 22.032], [9.361, 2.574, 20.123], [4.232, 7.884, 23.431], [4.433, 2.336, 19.105], [6.698, 9.57, 20.207], [0.2, 0.979, 19.645], [2.763, 4.39, 22.034], [0.285, 6.135, 23.795], [6.374, 5.702, 14.751], [0.238, 0.891, 21.836], [4.233, 0.884, 23.429], [6.788, 1.16, 18.064], [1.405, 2.684, 20.205], [8.016, 0.884, 22.042], [7.51, 6.094, 18.165], [3.086, 2.636, 23.845], [3.086, 6.138, 23.85], [1.469, 9.51, 13.895], [0.217, 3.296, 15.282], [6.483, 4.112, 18.09], [10.043, 4.766, 13.365], [4.758, 8.859, 15.834], [1.051, 0.567, 15.263], [3.887, 2.908, 13.925], [4.244, 10.41, 17.355], [3.011, 6.335, 14.466], [8.548, 9.752, 16.992], [0.185, 5.078, 9.742], [8.72, 3.085, 11.789], [4.904, 1.924, 16.922], [10.186, 5.143, 16.356], [3.766, 5.149, 18.963], [1.261, 8.096, 18.22], [2.784, 8.481, 15.22], [9.904, 8.848, 13.882]]}, "structure_after_r2SCAN": {"cell_angstrom": [10.5, 10.5, 29.0], "elements": "O Si Si O O Si Si O O Si O O O O O O Si Si O O O O O Si O O O O O Si O O Si Si Si O O O O O Si O Si O O Si O Si O O O O O O Si Si Si O Si O Si O O O O O Si Si Si O O O O O O O Hf O O Hf Hf O Hf O Hf O O Hf O O O Hf O O Hf O Hf O O Hf O O O O Hf O O O Hf Hf O O O Hf O Hf O Hf O O O Hf O Hf O Hf O O O Hf O O Hf O O Hf O Hf O O O Hf O O Dy O O O Dy O Dy O Dy Tl Tl O Dy Dy O O O O", "tags": "011101101001001000001100111100000101100011010011010001100011010011011000122121121211212112122221111211222212211222212111211221121211122122112122111111111111111111", "positions_angstrom": [[3.617, 1.126, 7.272], [9.806, 1.824, 11.682], [6.28, 1.294, 10.614], [7.572, 0.722, 9.834], [2.63, 7.328, 5.445], [7.418, 7.1, 11.808], [3.439, 0.88, 10.937], [6.095, 4.151, 5.682], [6.733, 7.083, 13.278], [1.507, 3.139, 6.068], [9.418, 0.23, 5.899], [1.953, 8.123, 9.946], [2.141, 4.634, 5.829], [0.182, 6.115, 5.891], [6.067, 2.816, 10.057], [10.441, 2.784, 5.735], [6.279, 2.517, 5.872], [1.749, 6.162, 6.221], [7.219, 9.412, 6.75], [8.988, 1.961, 7.822], [4.91, 0.446, 10.349], [0.581, 2.382, 12.561], [2.459, 2.173, 5.171], [8.832, 9.543, 6.851], [8.434, 5.823, 11.674], [4.365, 8.278, 10.97], [9.382, 0.427, 12.36], [2.333, 7.685, 12.597], [9.32, 8.074, 6.455], [2.61, 7.685, 8.541], [4.846, 8.746, 6.212], [6.202, 2.205, 7.471], [6.778, 5.261, 6.672], [6.185, 0.525, 13.654], [9.443, 6.507, 6.827], [10.071, 1.433, 10.13], [6.481, 1.26, 12.223], [1.699, 2.822, 7.663], [9.465, 6.393, 8.458], [7.808, 2.2, 5.42], [0.723, 3.646, 13.585], [6.313, 6.737, 10.665], [3.26, 8.761, 5.988], [2.173, 4.302, 13.59], [5.09, 1.649, 5.156], [9.194, 1.832, 6.197], [2.669, 1.535, 9.677], [2.803, 8.467, 11.288], [9.324, 9.931, 8.35], [8.14, 8.573, 11.804], [3.969, 6.852, 8.854], [2.619, 8.9, 7.466], [6.53, 4.688, 8.172], [2.577, 10.082, 11.573], [8.64, 4.486, 12.574], [3.077, 2.262, 8.299], [6.088, 8.315, 7.118], [6.265, 6.781, 6.628], [8.75, 9.557, 12.998], [3.556, 1.911, 12.11], [3.602, 1.123, 5.641], [7.55, 4.312, 13.713], [8.343, 5.433, 6.328], [1.749, 6.509, 7.828], [4.968, 9.994, 13.784], [7.553, 10.145, 13.985], [5.746, 3.326, 8.549], [8.989, 0.874, 9.037], [5.172, 7.489, 9.812], [5.972, 8.356, 8.751], [3.092, 10.142, 5.138], [4.138, 3.494, 8.399], [4.972, 6.789, 15.544], [0.304, 7.837, 21.643], [0.353, 9.589, 23.598], [1.542, 9.653, 20.048], [1.719, 9.587, 22.123], [8.009, 5.891, 16.055], [5.82, 1.726, 14.734], [6.968, 2.58, 22.141], [10.533, 8.094, 19.537], [5.556, 0.835, 21.653], [8.157, 2.623, 18.428], [1.174, 4.372, 17.774], [9.56, 4.331, 23.233], [3.121, 2.544, 15.879], [8.412, 9.584, 23.663], [0.256, 4.151, 19.533], [1.721, 0.709, 18.001], [8.079, 4.33, 21.854], [9.112, 4.435, 18.146], [6.968, 6.081, 22.141], [3.154, 9.585, 23.657], [8.414, 6.084, 23.663], [1.719, 2.586, 22.12], [4.259, 9.729, 19.775], [5.504, 7.98, 19.474], [4.789, 4.86, 13.941], [9.882, 1.762, 17.596], [6.971, 9.582, 22.137], [1.271, 6.058, 19.862], [1.715, 6.088, 16.041], [5.598, 2.58, 23.614], [5.552, 4.33, 21.655], [1.718, 6.087, 22.123], [2.834, 7.837, 21.839], [6.464, 6.046, 19.876], [8.082, 7.832, 21.85], [9.558, 7.833, 23.233], [5.279, 4.095, 19.516], [3.836, 7.704, 18.263], [5.554, 7.826, 21.654], [8.412, 2.58, 23.666], [9.56, 0.834, 23.232], [5.598, 6.079, 23.614], [2.358, 6.184, 17.982], [0.302, 4.336, 21.641], [5.671, 0.716, 19.559], [6.558, 7.778, 17.814], [9.592, 9.806, 19.233], [0.355, 2.586, 23.598], [2.825, 9.532, 18.38], [6.798, 2.535, 20.07], [4.301, 4.334, 23.235], [5.597, 9.583, 23.604], [1.265, 1.937, 16.426], [9.217, 6.931, 18.667], [2.836, 0.835, 21.837], [9.427, 2.521, 19.957], [4.301, 7.833, 23.235], [4.492, 2.302, 18.967], [6.765, 9.524, 20.017], [0.263, 0.925, 19.46], [2.832, 4.339, 21.839], [0.354, 6.084, 23.599], [6.434, 5.744, 14.625], [0.307, 0.84, 21.641], [4.302, 0.833, 23.234], [6.869, 1.121, 17.884], [1.476, 2.639, 20.007], [8.085, 0.833, 21.846], [7.582, 6.052, 18.005], [3.155, 2.586, 23.65], [3.155, 6.087, 23.654], [1.486, 9.517, 13.824], [0.292, 3.301, 15.151], [6.529, 4.059, 17.894], [10.102, 4.79, 13.286], [4.82, 8.91, 15.654], [1.096, 0.605, 15.147], [3.959, 2.948, 13.832], [4.352, 10.427, 17.229], [3.08, 6.364, 14.339], [8.634, 9.708, 16.794], [0.214, 5.127, 9.751], [8.783, 3.102, 11.712], [4.989, 1.954, 16.786], [10.23, 5.145, 16.185], [3.861, 5.112, 18.731], [1.326, 8.059, 18.02], [2.818, 8.523, 15.18], [9.923, 8.84, 13.813]]}, "notes_on_the_results": {"known_limit": "Where our DFT code holds a lanthanide's 4f shell in the core, it uses pslibrary's PAW files with an added f projector. That projector was set by agreement with VASP, so a repeat in VASP isn't wholly independent. "}, "run_times": ["melt and quench of 2 cells with the learned potential PET-MAD, 64 runs (162 atoms): 2,609 to 7,715 s each on 4 vCPUs (AMD EPYC, Intel Xeon).", "r²SCAN relaxation in our DFT code, 124 runs (162 atoms): 99 to 851 s each on 16 vCPUs (AMD EPYC, Intel Xeon).", "HSE06 single point in our DFT code, 4 runs (162 atoms): 441 to 795 s each on 16 vCPUs (AMD EPYC, Intel Xeon)."]}